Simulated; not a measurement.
{"formula": "TlPd2S3", "space_group": "R-3m", "property": "spin–orbit splittings at the band edges", "method": {"name": "r²SCAN with spin–orbit coupling", "program": "dft", "known_error": "In our tests on 11 semiconductors with no atom heavier than tellurium, r²SCAN's split-off energies were typically 5% under the measured ones (in Carrier and Wei, arXiv:cond-mat/0403409), while its gaps are usually too narrow, and its spin splittings have had only one test against measurement (Sakano et al., arXiv:1205.3005)."}, "notes": ["The bands, and so the gap, were made self-consistent with spin–orbit coupling, with no atom moved.", "The crystal has an inversion, which with time reversal keeps every level twofold, so no band's spins are split.", "Coordinates of k are in the reciprocal axes of the conventional cell."], "caution": "The crystal's structure or ground state is in some doubt; see the notes after the results.", "values": {"r²SCAN_gap_without_the_coupling_eV": 0.9, "r²SCAN_gap_with_the_coupling_eV": 0.87, "valence_top_at": "zone-boundary point k = (0, 0, 1.5)", "conduction_bottom_at": "zone-boundary point k = (0, 0.5, 1)", "valence_spin_splitting_meV": 0, "valence_spin_splitting_coefficient_α_eV_Å": 0, "conduction_spin_splitting_meV": 0, "conduction_spin_splitting_coefficient_α_eV_Å": 0}, "structure": {"cell": {"a": 7.014, "c": 18.62}, "sites": [["Tl", "6c", 0, 0, 0.2045], ["Pd", "3a", 0, 0, 0], ["Pd", "9e", 0.5, 0, 0], ["S", "18h", 0.164, 0.836, 0.6009]], "relaxed_in": "r²SCAN", "starting_structure": "a calculated one from the Alexandria database"}, "ground_state": {"method": "r²SCAN", "program": "dft", "energy_above_hull_meV_per_atom": 0, "magnetic_order": "none"}, "notes_on_the_results": {"notes": ["Without the coupling, neither edge is a threefold level that lies clear of the other bands, so no split-off energy is given.", "The remaining notes are on the crystal's structure and ground state.", "Without spin–orbit coupling, a narrow gap in r²SCAN of a compound of Sb, Te, Hg or Tl can be too wide as well as too narrow."]}, "run_times": {"this_property": ["r²SCAN+SOC single point with band energies (12 atoms, 4×4×4 k-mesh, with a search for the band edges over many further k-points): 18 s on 16 vCPUs (Intel Xeon)."]}}